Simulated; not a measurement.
{"formula": "Ba2AgAuSb2", "space_group": "P-6m2", "property": "plasma frequency and Fermi velocity", "method": {"name": "r²SCAN+rVV10", "program": "The DFT code and BoltzTraP2 26.3.1", "known_error": "In our tests on 28 metals, its plasma frequencies missed the measured ones by 13% in the median and were mostly too high, most of all in the magnets Fe and FeSn, at 1.7 and 2.6 times the measured."}, "caution": "Some of these results are doubtful; see the notes after them.", "structure": {"cell": {"a": 4.806, "c": 9.262}, "sites": [["Ba", "2g", 0, 0, 0.2513], ["Ag", "1c", "1/3", "2/3", 0], ["Au", "1f", "2/3", "1/3", 0.5], ["Sb", "1d", "1/3", "2/3", 0.5], ["Sb", "1e", "2/3", "1/3", 0]], "relaxed_in": "r²SCAN+rVV10", "starting_structure": "a calculated one from the Open Quantum Materials Database"}, "values": {"plasma_frequency_eV": null, "rms_fermi_velocity_1e5_m_per_s": null, "resistivity_times_mean_free_path_1e-16_ohm_m2": null}, "ground_state": {"method": "r²SCAN+rVV10", "program": "dft", "energy_above_hull_meV_per_atom": 1, "magnetic_order": "none"}, "notes_on_the_results": {"notes": ["BoltzTraP2 interpolated the bands from 4065 irreducible k-points. The sums over the Fermi surface are at 300 K, without spin–orbit coupling. The plasma frequency is Drude's, unscreened. All electrons are taken to have one mean free path λ, which isn't calculated. Correlations that make electrons heavier are left out. The figures below failed a check, so they are only a guide, and aren't given as values.", "The plasma frequency is 0.78 eV in the ab plane and 0.24 along c, with a root mean square of 0.65. The root-mean-square velocity is 5.92 × 10⁵ m/s. On their own k-mesh, these sums have 0.014 states per eV and atom at the Fermi level.", "The resistivity times λ is 559 × 10⁻¹⁶ Ω m² in the ab plane and 3100 along c, with a harmonic mean of 769. A product of over 999 isn't given as a value, since it is only rough, and the k-mesh's noise can make it far too low.", "With under 0.02 states per eV and atom at the Fermi level the sums are unsure, since the k-meshes may miss or misjudge such small pockets of carriers."]}, "run_times": {"this_property": ["r²SCAN+rVV10 single point with band energies, 2 runs (6 atoms, 320 k-points): 17 s (bands at 42 k-points) and 29 s (bands at 96 k-points) on 4 vCPUs (AMD EPYC).", "r²SCAN+rVV10 single point with band energies, 10 runs (6 atoms, 320 k-points): from 9 s (bands at 240 k-points) to 43 s (bands at 2,033 k-points) on 16 vCPUs (AMD EPYC), summing to 3.5 min.", "BoltzTraP2, band interpolation and Boltzmann transport, 5 runs (6 atoms): from 3 s (4 bands, 42 irreducible k-points) to 25 s (6 bands, 1,540 irreducible k-points) on 4 vCPUs (AMD EPYC), summing to 43 s.", "BoltzTraP2, band interpolation and Boltzmann transport (6 atoms, 6 bands, 4,065 irreducible k-points): 1.9 min on 32 vCPUs (AMD EPYC).", "Together these used 2.1 vCPU-hours."]}}